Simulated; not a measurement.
{"formula": "PuHfO3", "space_group": "Pnma", "property": "refractive index and optical absorption", "method": {"name": "r²SCAN by independent particles, moved to HSE06's gap, without excitons, local fields, phonons or spin–orbit coupling", "program": "dft", "known_error": "In our test on PbTe, whose gap spin–orbit coupling nearly closes, this method falsely made it a solar cell of 28% efficiency."}, "notes": ["Spin–orbit coupling, which is left out, splits a partly filled f shell, and may change the gap and this spectrum markedly.", "The onsets share the error of HSE06's gap. We have no test on such magnets, and in our tests on four magnetic dioxides of actinides HSE06 missed the measured gap by 0.3 eV on average.", "The remaining notes are on the crystal's structure and ground state.", "A partly filled 5f shell has several states in r²SCAN, and a calculation can end in one that is up to 0.1 eV per atom above the lowest, with another gap and another ranking of the magnetic orders.", "r²SCAN puts the filled 5f levels of plutonium too high and the empty ones too low, so the real gap may be much wider than r²SCAN's, as it was by 1.5 to 2 eV in our tests of three dioxides.", "The ground state's two gaps alone don't show whether spin–orbit coupling has inverted the bands.", "With spin–orbit coupling a gap in r²SCAN is usually too narrow, unless the bands are inverted, so it needn't be nearer the real one than the gap without.", "r²SCAN can choose the wrong magnetic order, or give one to a crystal that really has none."], "caution": "Some of these results are doubtful; see the notes after them.", "values": {"refractive_index_at_long_wavelengths": 2.89, "electronic_permittivity": 8.34, "refractive_index_at_589_nm": 2.87, "refractive_index_at_589_nm_by_polarisation": {"along a": 2.98, "along b": 2.75, "along c": 2.86}, "birefringence_at_long_wavelengths": 0.091, "birefringence_at_589_nm": 0.235, "abbe_number": null, "onset_of_direct_absorption_at_1_per_μm_eV": 1.34, "onset_above_band_gap_eV": 0.06, "onset_of_direct_absorption_at_10_per_μm_eV": 1.58, "direct_absorption_at_589_nm_per_μm": 27, "efficiency_of_an_ideal_solar_cell_0.5_μm_thick_by_direct_absorption_percent": 31.4}, "structure": {"cell": {"a": 5.83, "b": 8.149, "c": 5.672}, "sites": [["Pu", "4c", 0.0542, 0.25, 0.4902], ["Hf", "4a", 0, 0, 0], ["O", "4c", 0.4831, 0.25, 0.5824], ["O", "8d", 0.2008, 0.5428, 0.6986]], "relaxed_in": "r²SCAN", "starting_structure": "a calculated one from the Open Quantum Materials Database"}, "ground_state": {"method": "r²SCAN", "program": "dft", "energy_above_hull_meV_per_atom": 99, "magnetic_order": "antiferromagnetic"}, "notes_on_the_results": {"notes": ["Spin–orbit coupling takes much of r²SCAN's gap, so this spectrum, which lacks it, may be far from the real one.", "Every transition is moved up by 0.91 eV, which makes the least direct gap 1.30 eV, as in HSE06. That is also its band gap, to within 0.02 eV.", "The transition across r²SCAN's least direct gap, at Γ, is weak: its Kane energy 2|p|²/m is 0.02 eV, as a mean over polarisations (0.00 along a, 0.02 along b and 0.04 along c). That is summed over the 2 transitions within about 0.03 eV of the lowest. No transition at that point up to 3.0 eV higher has a mean Kane energy of 1 eV.", "Some polarisation reaches 1 per μm at 1.31 eV, and at 1.48 eV all of them do, a spread of 0.17 eV. By axis, it is first reached at 1.40 eV along a, 1.48 eV along b and 1.31 eV along c.", "Up to 8 eV, the mean ε₂, smoothed by 0.1 eV, has peaks of 9.2 at 1.8 eV and 6.8 at 2.7 eV.", "Light of 589 nm lies above the direct gap, so the index there is the real part of a complex one, which we haven't tested and which can change fast with the wavelength. The mean index doesn't rise from 656 nm to 486, where it is 3.02 and 2.57, so it has no Abbe number.", "Sunlight (AM1.5G) offers 36.5 mA/cm² above the band gap of 1.28 eV, of which a film 500 nm thick on a mirror, with no reflection at its front, absorbs 34.8. With only the radiative loss of a perfect absorber with that gap, a film's efficiency would be 31.4%. That is as uncertain as the absorption near the edge.", "The shift exceeds the gap that it corrects, so the strength of the absorption near the edge is uncertain. Where that absorption is strong, the index is uncertain too, even at long wavelengths. In a magnet one shift for all transitions is crude, and those within an ion's own shell, which colour many such crystals, are missing. With Pu, spin–orbit coupling could lower the edge by anything from almost nothing to about 1.2 eV, and no value from this spectrum is corrected for that. If p, d or f levels of Pu form a band edge, spin–orbit coupling mixes them, which can brighten a weak or forbidden transition, though not one that parity forbids, and can shrink the spread between polarisations. r²SCAN misplaces the f levels of Pu, so the transitions from or to them are unreliable.", "The remaining notes are on the crystal's structure and ground state.", "The ground state's moments on plutonium are the spins alone, without the orbital moments that spin–orbit coupling brings. The real moments on plutonium, and their order, may be quite different, or they may vanish."]}, "run_times": {"this_property": ["HSE06 single point with band energies, 2 runs (20 atoms, 36 k-points, bands at 6 k-points, spin-polarised): 17 to 26 min each on 16 vCPUs (Intel Xeon).", "PBEsol+U single point, 2 runs (20 atoms, 12 k-points, spin-polarised): 47 to 65 s each on 4 vCPUs (Intel Xeon).", "PBEsol+U search for the lowest filling of the orbitals (20 atoms, 12 k-points, spin-polarised, light settings): 3.5 min on 4 vCPUs (Intel Xeon).", "r²SCAN single point with independent-particle optics, 2 runs (20 atoms, 150 k-points, spin-polarised): 3.1 min (1 k-point for the optics, 92 empty bands) and 26 min (127 empty bands, k·p interpolation between the k-points) on 16 vCPUs (Intel Xeon).", "Together these used 19 vCPU-hours."]}}